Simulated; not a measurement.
{"formula": "La4Zn2In", "space_group": "R-3m", "property": "relaxed structure and formation energy", "method": {"name": "r²SCAN", "program": "dft", "known_error": "On alloys and other crystals with few anions or none in our tests, it missed measured formation enthalpies by 0.05 eV per atom and volumes by 1.5% on average. Its competing phases and elements may have used any of our builds. Put on one zero, their energies agreed within 0.13 meV per atom in nine of ten, but about one magnetic run in fifty ended in another state."}, "notes": ["The hull is built from a list of measured and predicted phases of these elements, in the same method. Most of those were relaxed by a learned potential and then loosely by DFT, which in a few left the potential's cell as it was.", "The states at the Fermi level are averaged over about 0.1 eV.", "A label such as La1 counts that element's sites, in the structure's order.", "The formation energy is relative to double hcp La, hcp Zn and tetragonal In.", "Our list of phases has no other structure of this formula, so none was compared."], "caution": "Some of these results are doubtful; see the notes after them.", "values": {"formation_energy_eV_per_atom": -0.305, "energy_above_hull_meV_per_atom": 95, "cohesive_energy_eV_per_atom": 3.31, "band_gap_eV": 0.0, "states_at_fermi_level_per_eV_per_atom": 0.86, "unenhanced_sommerfeld_coefficient_mJ_per_K2_per_mol_of_atoms": 2.03, "density_g_per_cm3": 6.38, "volume_Å3_per_atom": 29.79, "magnetic_order": "antiferromagnetic", "kind_of_order_is_decided_in_this_method": false, "net_moment_μB_per_formula_unit": 0.0, "dimensions_of_bonding": 3, "is_polar": false, "nearest_neighbours_Å": {"La–Zn": 3.13, "La–In": 3.35}, "neighbours": {"La1": "4 Zn (1 at 3.14 and 3 at 3.39 Å), 1 In at 3.43 Å and 6 La (3 at 3.50 and 3 at 3.70 Å)", "La2": "4 Zn (3 at 3.13 and 1 at 3.32 Å), 3 In at 3.35 Å and 3 La at 3.70 Å", "Zn": "8 La at 3.13 to 3.39 Å", "In": "8 La (6 at 3.35 and 2 at 3.43 Å)"}, "shortest_distances_of_other_pairs_Å": {"Zn–In": 3.65}, "lowest_mixture_of_other_formulas": [{"formula": "LaZn", "space_group": "Pm-3m", "share_of_atoms": 0.524, "formation_energy_eV_per_atom": -0.329, "structure_is_from": "the Materials Project"}, {"formula": "La8ZnIn3", "space_group": "Cmc2_1", "share_of_atoms": 0.286, "formation_energy_eV_per_atom": -0.433, "structure_is_by_analogy": true}, {"formula": "La5In3", "space_group": "I4/mcm", "share_of_atoms": 0.191, "formation_energy_eV_per_atom": -0.547, "structure_is_by_analogy": true}], "energy_above_that_mixture_meV_per_atom": 95}, "structure": {"cell": {"a": 5.307, "c": 25.651}, "sites": [["La", "6c", 0, 0, 0.1336], ["La", "6c", 0, 0, 0.3857], ["Zn", "6c", 0, 0, 0.2562], ["In", "3a", 0, 0, 0]], "relaxed_in": "r²SCAN", "before_relaxation": {"source": "a calculated one from the Alexandria database", "space_group": "R-3m", "cell": {"a": 5.329, "c": 25.611}, "sites": [["La", "6c", 0, 0, 0.1328], ["La", "6c", 0, 0, 0.3853], ["Zn", "6c", 0, 0, 0.2561], ["In", "3a", 0, 0, 0]]}}, "notes_on_the_results": {"notes": ["DFT reaches this structure both by itself and after a learned potential has taken the relaxation's first steps. No distortion of lower symmetry was looked for, except any that an order of spins or orbitals brings, so the crystal may be unstable against one.", "The magnetic order is undecided, since the lowest states are too close to rank with confidence. DFT often gives a metal weak moments that the real one lacks, so this one's may not be real."]}, "run_times": {"relaxation_and_ground_state": ["The learned potential PET-MAD, first guess at the structure, which DFT may not use (7 atoms): 15 s on 4 vCPUs (AMD EPYC).", "r²SCAN single point, 11 runs (7 atoms): from 8 s (256 k-points, light settings) to 61 s (256 k-points, spin-polarised, light settings) on 4 vCPUs, summing to 4.5 min.", "r²SCAN single point, 18 runs (spin-polarised): from 10 s (14 atoms, 128 k-points, light settings) to 32 s (7 atoms, 500 k-points) on 16 vCPUs, summing to 5.6 min.", "r²SCAN relaxation (7 atoms, 196 k-points, 6 steps): 36 s on 4 vCPUs (Intel Xeon).", "r²SCAN relaxation, 2 runs (7 atoms, spin-polarised): 7 s (108 k-points, 2 steps) and 15 s (196 k-points, 4 steps) on 16 vCPUs (AMD EPYC).", "r²SCAN single point with band energies (14 atoms, 256 k-points, bands at 88 k-points, spin-polarised): 74 s on 16 vCPUs (AMD EPYC).", "Together these used 2.3 vCPU-hours."]}}